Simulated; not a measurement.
{"formula": "SrCo2V2O8", "space_group": "I4_1cd", "property": "orbital make-up of the electronic states", "method": {"name": "r²SCAN+U (U = 2.3 eV on Co and 1 eV on V), with Löwdin's projections of the states", "program": "our DFT code", "known_error": "In our tests on eleven compounds of Cr to Ni, VASP's U, which acts on other orbitals than our DFT code's, gave the d states 1 to 9 points more of the valence edge, in one made the lowest empty state another band's, and moved the d states' centre up by up to 0.4 eV and the anion's p down by up to 0.6 in the five where those were compared, while another choice of orbitals often changes a share by 10 to 60% of itself."}, "notes": ["Our DFT code projects the states on free atoms' orbitals, made orthogonal by Löwdin's method, and our own script averages over energy, so counts and shares are approximate.", "A shell's centre is the mean energy of the middle 80% of its filled states, over all its element's atoms, and its marks are the means around their 10% and 90% points. Its count includes its share of the bonds, so a formally empty shell has one too.", "What a shell has below the lowest energy that is counted, as in the 2s bands of N, O and F, is left out, so its count can be short.", "Energies are from the valence-band top, and states are counted down to −12 eV. A shell may have gaps between its marks, so its centre is a mean and needn't be a level. Weight in a distant band can pull a mark far out, and the centre too.", "The U lowers the filled states of the shell that it acts on and raises the empty ones, so these figures depend on its size.", "The shares of the highest filled and the lowest empty state are means over any states that are degenerate with them. Those within 0.3 eV can differ, since a flatter band nearby can outweigh that state.", "The rest of the states lies in shells that aren't named, such as most elements' outer s, or in no orbital, as between the atoms. Most metals' empty p shells aren't projected on, so their neighbours' counts and shares take in part of that weight.", "The empty d shell of Sr is projected on for the shares, and not for the counts.", "The d shell of Sr is wide enough to take in part of the neighbours' states, so its weight in the filled states can be too high.", "The remaining notes are on the crystal's structure and ground state.", "In our tests on oxides, the gap in r²SCAN with a U missed measured ones by 0.5 eV on average, and was about as often too wide as too narrow.", "r²SCAN+U can choose the wrong magnetic order, or give one to a crystal that really has none."], "caution": "The crystal's structure or ground state is in some doubt; see the notes after the results.", "values": {"filled_shells": {"Co 3d": {"electrons_per_atom": 7.1, "centre_eV": -2.55, "lower_mark_eV": -5.3, "upper_mark_eV": -0.2}, "V 3d": {"electrons_per_atom": 2.9, "centre_eV": -3.88, "lower_mark_eV": -5.3, "upper_mark_eV": -1.8}, "O 2p": {"electrons_per_atom": 5.0, "centre_eV": -3.09, "lower_mark_eV": -5.1, "upper_mark_eV": -1.1}}, "shares_within_0.3_eV_of_the_valence_band_top_percent": {"Co 3d": 64, "O 2p": 32, "V 3d": 3, "the rest": 1}, "shares_within_0.3_eV_of_the_conduction_band_bottom_percent": {"V 3d": 61, "O 2p": 17, "Co 3d": 17, "Sr 4d": 1, "the rest": 4}, "shares_of_the_highest_filled_state_percent": {"Co 3d": 61, "O 2p": 36, "V 3d": 2, "Sr 4d": 1, "the rest": 1}, "shares_of_the_lowest_empty_state_percent": {"V 3d": 57, "Co 3d": 25, "O 2p": 13, "Sr 4d": 1, "the rest": 3}}, "structure": {"cell": {"a": 12.256, "c": 8.457}, "sites": [["Sr", "8a", 0, 0, 0], ["Co", "16b", 0.1666, 0.1702, 0.2883], ["V", "16b", 0.0796, 0.2616, 0.9178], ["O", "16b", 0.0007, 0.173, 0.3197], ["O", "16b", 0.0035, 0.3554, 0.5076], ["O", "16b", 0.1559, 0.1831, 0.048], ["O", "16b", 0.1594, 0.332, 0.782]], "relaxed_in": "r²SCAN+U (U = 2.3 eV on Co and 1 eV on V)", "starting_structure": "a calculated one from the Materials Project"}, "ground_state": {"method": "r²SCAN+U", "program": "our DFT code", "energy_above_hull_meV_per_atom": 0, "magnetic_order": "antiferromagnetic"}, "notes_on_the_results": {"notes": ["The remaining notes are on the crystal's structure and ground state.", "The electrons with a U may settle in several states, and this is the lowest that a search found in this cell."]}, "run_times": {"this_property": ["Our DFT code, r²SCAN+U single point with density of states, 2 runs (52 atoms, 4×4×4 k-mesh, 8×8×8 k-mesh for the density of states, spin-polarised): 14 to 17 min each on 16 vCPUs (AMD EPYC).", "Of these, the runs added for the analysis of the shells (methods run: r²SCAN+U) used 3.9 vCPU-hours.", "Of these, the runs added for the analysis of the band edges (methods run: r²SCAN+U) used 4.5 vCPU-hours.", "A calculation may also rest on runs that weren't added for it."]}}